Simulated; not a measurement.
{"formula": "NdCuW2O8", "space_group": "P-1", "property": "elastic stiffness", "method": {"name": "r²SCAN, from the stresses under strains of about 1% with the atoms relaxed, at 0 K", "program": "our DFT code", "known_error": "In our tests of r²SCAN on semiconductors and insulators without moments, the bulk modulus was typically 6% from the measured one (167 crystals), and the shear modulus 4%, mostly too high (57)."}, "notes": ["The constants are the independent ones, in Voigt's notation, with x along a and y in the plane of a and b.", "The first three moduli are a polycrystal's, as Hill's means of Reuss's and Voigt's bounds, and they give the sound speeds and the Debye temperature. The hydrostatic bulk modulus is a single crystal's, in the limit of zero pressure. The minimum conductivity is Cahill's estimate of what vibrations alone would carry in the same solid fully disordered, at high temperature, and isn't the crystal's.", "An elastically stable crystal can still have unstable vibrations.", "With 4f held in the core, any softening from those electrons' order or their response to a strain is left out. In our tests on 19 such crystals of trivalent lanthanides, eight of them elements, the bulk modulus was typically 4% from the measured one.", "The values leave out spin–orbit coupling.", "The remaining notes are on the crystal's structure and ground state.", "Nd is calculated as trivalent, with its 4f electrons held in the core, so their moment and levels are left out. Its PAW file is pslibrary's, regenerated with an added f projector that was set by agreement with VASP.", "r²SCAN binds monovalent Cu in oxides too weakly against divalent Cu and the metal, by about 0.1 eV for each Cu atom in our test against measurement. So it makes Cu₂O unstable against CuO and Cu, though the real one is stable.", "r²SCAN puts Cu's and Ag's filled d levels too high, so such a compound's gap is typically 0.8 to 1.5 eV too narrow, and can close.", "The ground state's values with spin–orbit coupling are our DFT code's without it, plus the changes that VASP finds in r²SCAN, since our DFT code can't add it with our PAW files that hold 4f electrons in the core."], "structure": {"cell": {"a": 4.984, "b": 6.048, "c": 6.256, "alpha": 109.22, "beta": 92.51, "gamma": 111.18}, "sites": [["Nd", "1a", 0, 0, 0], ["Cu", "1f", 0.5, 0, 0.5], ["W", "2i", 0.2435, 0.4772, 0.6652], ["O", "2i", 0.0266, 0.6879, 0.66], ["O", "2i", 0.0126, 0.2579, 0.7756], ["O", "2i", 0.4641, 0.2976, 0.5224], ["O", "2i", 0.5068, 0.2759, 0.0836]], "relaxed_in": "r²SCAN", "starting_structure": "a calculated one from the Materials Project"}, "values": {"bulk_modulus_GPa": 90.6, "shear_modulus_GPa": 42.1, "young_modulus_GPa": 109, "poisson_ratio": 0.3, "elastically_stable": true, "elastic_constants_GPa": {"C11": 151, "C12": 81.9, "C13": 49.7, "C22": 227, "C23": 81.5, "C33": 108, "C44": 52.4, "C55": 51.8, "C66": 44.3, "C14": 9.6, "C15": 21.1, "C16": -2.9, "C24": 0.7, "C25": 10.0, "C26": -37.1, "C34": 7.6, "C35": -17.6, "C36": -21.7, "C45": -16.5, "C46": -3.5, "C56": 7.3}, "density_g_per_cm3": 7.16, "hydrostatic_bulk_modulus_GPa": 79.6, "bulk_modulus_bounds_GPa": [79.6, 101], "shear_modulus_bounds_GPa": [36.3, 48.0], "universal_anisotropy_index": 1.9, "bulk_over_shear_modulus": 2.15, "young_moduli_along_x_y_z_GPa": [98.1, 132, 62.3], "linear_compressibilities_along_x_y_z_per_TPa": [3.69, 1.1, 7.77], "longitudinal_sound_speed_km_per_s": 4.53, "transverse_sound_speed_km_per_s": 2.43, "mean_sound_speed_km_per_s": 2.71, "debye_temperature_K": 338, "minimum_lattice_thermal_conductivity_W_per_m_K": 0.92}, "ground_state": {"method": "r²SCAN", "program": "our DFT code", "energy_above_hull_meV_per_atom": 35, "magnetic_order_without_4f_moments": "none"}, "run_times": {"this_property": ["Our DFT code, r²SCAN relaxation in a fixed cell for the elastic constants, 13 runs (12 atoms, 120 k-points): from 9 s (1 step) to 25 s (6 steps) on 16 vCPUs (AMD EPYC), summing to 4.2 min."]}}